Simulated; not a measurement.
{"formula": "BaCaCoN2", "space_group": "C2/m", "property": "lattice thermal conductivity", "of": {"temperature_K": 600}, "method": {"name": "the phonons' Boltzmann equation with three-phonon, four-phonon and isotope scattering but none by spins, and wave-like tunnelling between branches, on forces from r²SCAN", "program": "The DFT code, phono3py 4.13 and FourPhonon 1.3, with our own scripts for the force constants", "known_error": "In our tests near 300 K, some in PBEsol, crystals that were too anharmonic for this method or had imaginary modes came out at 0.3 to 4 times the measured value."}, "notes": ["Ba and Ca are ordered here on sites with like surroundings, over which a real sample may mix them at random. The conductivity is the ordered model's. Scattering by disorder is left out, so the disordered alloy's may be several times lower, above all where it mixes unlike masses.", "The forces are those of the antiferromagnetic state that was calculated, at 0 K. Heat that the spins carry is left out, and so is their scattering of phonons. That scattering would lower the lattice's part, above all where the spins are disordered. In our test at 300 K, MnF₂, MnO and MnTe, and NiO and Fe₂O₃ with a U, came out at 0.7 to 1.4 times their measured conductivities, but Cr₂O₃ at 3.4 times.", "An element's sites are numbered in the order in which the structure lists them.", "Wavevectors q are in the reciprocal axes of the conventional cell.", "The remaining notes are on the crystal's structure and ground state.", "r²SCAN can choose the wrong magnetic order, or give one to a crystal that really has none."], "caution": "Some of these results are doubtful; see the notes after them.", "values": {"conductivity_W_per_m_K": null}, "structure": {"cell": {"a": 12.261, "b": 4.959, "c": 8.224, "beta": 130.26}, "sites": [["Ba", "4i", 0.0839, 0, 0.3607], ["Ca", "4i", 0.3094, 0, 0.1632], ["Co", "4i", 0.3733, 0, 0.8794], ["N", "4i", 0.1929, 0, 0.7877], ["N", "4i", 0.4878, 0, 0.8111]], "relaxed_in": "r²SCAN", "starting_structure": "a calculated one, made by putting other elements into a structure from the Materials Project or the Crystallography Open Database and relaxing it with the learned potential PET-OMat"}, "ground_state": {"method": "r²SCAN", "program": "dft", "energy_above_hull_meV_per_atom": 55, "magnetic_order": "antiferromagnetic"}, "notes_on_the_results": {"notes": ["The conductivity isn't settled, since in displacements as large as thermal motion's at 600 K the cubic forces are 34.0% of the harmonic ones, and we trust force constants of the lattice at rest only up to 30%. Its phonons' widths are on average 5.6% of their frequencies. The fitted force constants give no imaginary phonon.", "The solution itself came to 2.35 W/(m K), as a mean over directions. That and the figures below may be far off, and count as no values. In our tests, crystals that were too anharmonic mostly came out at 0.4 to 0.9 times their measured conductivities, but CuI at 4 times. The force constants were fitted to the forces in 142 randomly displaced supercells, with Born charges found by perturbation theory with PBEsol+U, on the crystal as relaxed in that, with a U of 3.32 eV on Co.", "By direction, the solution came to 2.95 W/(m K) along a, 2.39 along b and 2.15 along c, and its principal values are 1.70, 2.39 and 2.96. The lowest lies 4° from the normal to a and b.", "The heat capacity is 2.08 MJ/(m³ K). In displacements as large as classical thermal motion's, the cubic forces are 34% of the harmonic ones. The strongest bonds set that figure, which says little of a loosely held atom. Over all the modes, most of which carry little heat, the phonons' widths are on average 5.6% of their frequencies. Four-phonon collisions make 10% of the scattering of those that carry the heat.", "Half of the heat is carried by phonons below 46 cm⁻¹, and nine tenths below 114, in a spectrum that reaches 654 and whose widest gap runs from 430 to 507. Half is carried by free paths of over 20 nm, in modes that hold 0.94% of the heat capacity. Half is carried by phonons that are faster than 2.2 km/s, and half by those that live longer than 6.8 ps. These medians follow whichever modes still carry the heat, so more scattering can raise them.", "By frequency, in steps of 20 cm⁻¹ from zero, the shares of the heat are 14, 30, 22, 15, 6, 3, 2, 1, 1 and 1%, with 5% above 200. By branch, counted from the lowest at each wavevector, the first 6 carry 28, 28, 24, 4, 2 and 2%, and the other 24 together 11%.", "These are the 8 modes with the largest shares of the heat on this mesh of 910 wavevectors, each with its number of equivalent wavevectors, its frequency, speed and lifetime, and their joint share: branch 2 at q = (0, 1/13, 0), ×2, 13 cm⁻¹, 2.5 km/s, 190 ps, 4.0%; branch 3 at q = (1/5, 1/13, −1/7), ×4, 37 cm⁻¹, 4.4 km/s, 21 ps, 2.8%; branch 3 at q = (1/5, 0, −1/7), ×2, 30 cm⁻¹, 5.0 km/s, 25 ps, 2.6%; branch 1 at q = (1/5, 0, 0), ×2, 17 cm⁻¹, 2.4 km/s, 80 ps, 2.1%; branch 1 at q = (1/5, 0, −1/7), ×2, 12 cm⁻¹, 2.0 km/s, 110 ps, 2.0%; branch 1 at q = (0, 1/13, 0), ×2, 10 cm⁻¹, 2.0 km/s, 140 ps, 1.9%; branch 3 at q = (0, 1/13, 1/7), ×4, 40 cm⁻¹, 4.3 km/s, 14 ps, 1.8%; branch 3 at q = (1/5, 1/13, 0), ×4, 39 cm⁻¹, 4.3 km/s, 13 ps, 1.8%. The modes nearest Γ also stand for the longer waves that the mesh misses, so their shares, and those of the lowest frequencies, depend on the mesh.", "It would be 11% higher without four-phonon scattering, the same with one isotope of each element, and 1% lower by relaxation times, which treat every collision as resisting the flow. Tunnelling between modes gives 9% of it, or 0.21 W/(m K), which is left out of the shares of the heat above. Our own correction for the longest sound waves, which phono3py's mesh samples poorly, gives 11% of the conductivity. In grains of 100 nm, whose walls scatter every phonon, it is 1.78 W/(m K), or 76% as much. That includes 0.21 W/(m K) of tunnelling, which was calculated again with the walls' scattering added to the modes' widths. Of the heat in those grains, tunnelling aside, half is carried below 56 cm⁻¹ and nine tenths below 141, and the lowest three branches carry 73%. With tunnelling, the conductivity within such a grain is 2.28 W/(m K) along a, 1.73 along b and 1.67 along c. Tunnelling isn't calculated again for the mean values without four-phonon scattering and with one isotope of each element, but is held at 0.21 W/(m K).", "By the fitted force constants, the lowest optical mode at Γ is 68 cm⁻¹, moving the atoms mostly along b, with 67% of its kinetic energy on Ba, 19% on Co and 12% on N (10% on N2); and the lowest mode of the waves that double the cell, at q = (0, 0, 1/2), is 48 cm⁻¹, moving the atoms mostly along a, with 34% of its kinetic energy on Ba, 30% on Co, 21% on Ca and 14% on N. A mode can be low because its atoms are heavy, so these shares needn't show which atom is held most loosely.", "At 600 K its phonons are strongly damped. Heat then also shifts their frequencies, which is left out, and can change the value by a third or more.", "A separate calculation of its harmonic spectrum, by frozen waves, found no imaginary mode at its own wavevectors.", "The remaining notes are on the crystal's structure and ground state.", "Without a U, the gap in r²SCAN of a compound with moments on an open d shell can be several times too narrow."]}, "run_times": {"this_property": ["Drawing of randomly displaced supercells: 1 s on 4 vCPUs (AMD EPYC).", "r²SCAN single point, 146 runs (spin-polarised): from 32 s (30 atoms, 40 k-points) to 3.2 min (50 atoms, 60 k-points) on 16 vCPUs, summing to 2.7 h.", "PBEsol+U single point, 6 runs (10 atoms, spin-polarised): from 8 s (30 k-points, light settings) to 55 s (240 k-points) on 4 vCPUs (AMD EPYC), summing to 2.6 min.", "PBEsol+U search for the lowest filling of the orbitals, 2 runs (10 atoms, 18 k-points, spin-polarised, light settings): 7 to 12 s each on 4 vCPUs (AMD EPYC).", "PBEsol+U relaxation (10 atoms, 96 k-points, spin-polarised, 6 steps): 19 s on 16 vCPUs (AMD EPYC).", "PBEsol+U single point with band energies, 3 runs (10 atoms, 240 k-points, spin-polarised): from 17 s (bands at 34 k-points) to 33 s (bands at 208 k-points) on 16 vCPUs (AMD EPYC), summing to 75 s.", "PBEsol+U DFPT permittivity and Born charges with their ground state (10 atoms, 144 k-points, further k-points of its own for the field's response, spin-polarised): 77 s on 16 vCPUs (AMD EPYC).", "phono3py and FourPhonon, phonon Boltzmann transport with three-phonon scattering and randomly sampled four-phonon processes, after a fit of force constants to given forces (10 atoms, 910 three-phonon q-points): 4.2 min on 16 vCPUs (AMD EPYC).", "Together these used 45 vCPU-hours."]}}